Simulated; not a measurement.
{"series": "A metal's adatom takes a ligand from the terrace and desorbs (the metal and its face: Ir on Ir(111); the element that it takes: Cl; its other ligands, which are O atoms: 0; the atoms of that element on the cell's terrace: 4)", "what_changes": "the atoms of that element that it already has", "about": "These values are gathered from the members' own records, and the series may have further members that aren't given here. A pair of members is compared in the methods that have both. The methods disagree on it if two put it in opposite orders, each by more than any stated margin, and it's otherwise too close to tell if one is within that margin. Signs are counted likewise. A percentage is null where the mean size is within the margin. Agreement between methods doesn't show that they're right.", "quantities": [{"quantity": "the barrier to the ligand's uptake, from the lowest earlier minimum, in eV", "methods_and_checks": ["Plane-wave PAW DFT on slabs in the DFT code, with no zero-point terms. A learned potential proposed the structures, r²SCAN+rVV10 converged them, and any other method is a single point on those. This sort of step hasn't been checked against measurements. In a related check of 14 measured bonds of H, O, Cl and I atoms to metals, r²SCAN+rVV10 overbound by a mean 12% (28% in the four with a halogen), where RPBE erred by 5%. RPBE has no dispersion term, so can put a state that dispersion binds, as it does a large adsorbed molecule, far too high. The methods' agreement is therefore also counted without it. Each member's path starts from just one arrangement. So a difference of several tenths of an eV, or as much as a barrier itself, may only reflect the side from which the ligand comes, or a missed path."], "members": [{"member": "2", "note": "Its own record lists a doubt. Its path ends 0.16 eV above the lowest adsorbed product found.", "r²SCAN+rVV10": 0.15, "rev-vdW-DF2": 0.09, "RPBE": 0.1}, {"member": "3", "note": "Its own record lists a doubt. Its path ends 0.54 eV above the lowest adsorbed product found.", "r²SCAN+rVV10": 0.43, "rev-vdW-DF2": 0.4, "RPBE": 0.49}], "agreement": {"margin": 0.03, "all methods but RPBE": {"on_each_member's_sign": {"agree": 2, "disagree": 0}, "on_each_pair's_order": {"agree": 1, "disagree": 0}}, "all methods": {"on_each_member's_sign": {"agree": 2, "disagree": 0}, "on_each_pair's_order": {"agree": 1, "disagree": 0}}, "rev-vdW-DF2 against r²SCAN+rVV10": {"on_each_member's_sign": {"agree": 2, "disagree": 0}, "on_each_pair's_order": {"agree": 1, "disagree": 0}, "mean_difference": -0.045, "mean_absolute_difference_as_percent_of_the_mean_size": 15.5, "mean_absolute_difference_in_changes_between_members_as_percent_of_their_mean_size": 10.7}, "RPBE against r²SCAN+rVV10": {"on_each_member's_sign": {"agree": 2, "disagree": 0}, "on_each_pair's_order": {"agree": 1, "disagree": 0}, "mean_difference": 0.005, "mean_absolute_difference_as_percent_of_the_mean_size": 19.0, "mean_absolute_difference_in_changes_between_members_as_percent_of_their_mean_size": 39.3}}}, {"quantity": "the reaction energy of the ligand's uptake, to the lowest adsorbed product found, in eV", "methods_and_checks": ["Plane-wave PAW DFT on slabs in the DFT code, with no zero-point terms. A learned potential proposed the structures, r²SCAN+rVV10 converged them, and any other method is a single point on those. This sort of step hasn't been checked against measurements. In a related check of 14 measured bonds of H, O, Cl and I atoms to metals, r²SCAN+rVV10 overbound by a mean 12% (28% in the four with a halogen), where RPBE erred by 5%. RPBE has no dispersion term, so can put a state that dispersion binds, as it does a large adsorbed molecule, far too high. The methods' agreement is therefore also counted without it."], "members": [{"member": "2", "note": "Its own record lists a doubt.", "r²SCAN+rVV10": -0.15, "rev-vdW-DF2": -0.1, "RPBE": -0.23}, {"member": "3", "note": "Its own record lists a doubt.", "r²SCAN+rVV10": -0.22, "rev-vdW-DF2": -0.11, "RPBE": 0.18}], "agreement": {"margin": 0.03, "all methods but RPBE": {"on_each_member's_sign": {"agree": 2, "disagree": 0}, "on_each_pair's_order": {"agree": 0, "disagree": 0, "too_close_to_tell": 1}}, "all methods": {"on_each_member's_sign": {"agree": 1, "disagree": 1}, "on_each_pair's_order": {"agree": 0, "disagree": 1}}, "rev-vdW-DF2 against r²SCAN+rVV10": {"on_each_member's_sign": {"agree": 2, "disagree": 0}, "on_each_pair's_order": {"agree": 0, "disagree": 0, "too_close_to_tell": 1}, "mean_difference": 0.08, "mean_absolute_difference_as_percent_of_the_mean_size": 43.2, "mean_absolute_difference_in_changes_between_members_as_percent_of_their_mean_size": 85.7}, "RPBE against r²SCAN+rVV10": {"on_each_member's_sign": {"agree": 1, "disagree": 1}, "on_each_pair's_order": {"agree": 0, "disagree": 1}, "mean_difference": 0.16, "mean_absolute_difference_as_percent_of_the_mean_size": 129.7, "mean_absolute_difference_in_changes_between_members_as_percent_of_their_mean_size": 685.7}}}, {"quantity": "the desorption energy of the lowest adsorbed product found, in eV", "methods_and_checks": ["Plane-wave PAW DFT on slabs in the DFT code, with no zero-point terms. A learned potential proposed the structures, r²SCAN+rVV10 converged them, and any other method is a single point on those. This sort of step hasn't been checked against measurements. In a related check of 14 measured bonds of H, O, Cl and I atoms to metals, r²SCAN+rVV10 overbound by a mean 12% (28% in the four with a halogen), where RPBE erred by 5%. RPBE has no dispersion term, so can put a state that dispersion binds, as it does a large adsorbed molecule, far too high. The methods' agreement is therefore also counted without it."], "members": [{"member": "2", "note": "Its own record lists a doubt.", "r²SCAN+rVV10": 4.68, "rev-vdW-DF2": 4.37, "RPBE": 2.63}, {"member": "3", "note": "Its own record lists a doubt.", "r²SCAN+rVV10": 5.11, "rev-vdW-DF2": 4.59, "RPBE": 2.21}], "agreement": {"margin": 0.03, "all methods but RPBE": {"on_each_member's_sign": {"agree": 2, "disagree": 0}, "on_each_pair's_order": {"agree": 1, "disagree": 0}}, "all methods": {"on_each_member's_sign": {"agree": 2, "disagree": 0}, "on_each_pair's_order": {"agree": 0, "disagree": 1}}, "rev-vdW-DF2 against r²SCAN+rVV10": {"on_each_member's_sign": {"agree": 2, "disagree": 0}, "on_each_pair's_order": {"agree": 1, "disagree": 0}, "mean_difference": -0.415, "mean_absolute_difference_as_percent_of_the_mean_size": 8.5, "mean_absolute_difference_in_changes_between_members_as_percent_of_their_mean_size": 48.8}, "RPBE against r²SCAN+rVV10": {"on_each_member's_sign": {"agree": 2, "disagree": 0}, "on_each_pair's_order": {"agree": 0, "disagree": 1}, "mean_difference": -2.48, "mean_absolute_difference_as_percent_of_the_mean_size": 50.6, "mean_absolute_difference_in_changes_between_members_as_percent_of_their_mean_size": 197.7}}}, {"quantity": "the reaction energy, to the product in the gas, in eV", "methods_and_checks": ["Plane-wave PAW DFT on slabs in the DFT code, with no zero-point terms. A learned potential proposed the structures, r²SCAN+rVV10 converged them, and any other method is a single point on those. This sort of step hasn't been checked against measurements. In a related check of 14 measured bonds of H, O, Cl and I atoms to metals, r²SCAN+rVV10 overbound by a mean 12% (28% in the four with a halogen), where RPBE erred by 5%. RPBE has no dispersion term, so can put a state that dispersion binds, as it does a large adsorbed molecule, far too high. The methods' agreement is therefore also counted without it."], "members": [{"member": "2", "note": "Its own record lists a doubt.", "r²SCAN+rVV10": 4.54, "rev-vdW-DF2": 4.26, "RPBE": 2.41}, {"member": "3", "note": "Its own record lists a doubt.", "r²SCAN+rVV10": 4.89, "rev-vdW-DF2": 4.48, "RPBE": 2.39}], "agreement": {"margin": 0.03, "all methods but RPBE": {"on_each_member's_sign": {"agree": 2, "disagree": 0}, "on_each_pair's_order": {"agree": 1, "disagree": 0}}, "all methods": {"on_each_member's_sign": {"agree": 2, "disagree": 0}, "on_each_pair's_order": {"agree": 0, "disagree": 0, "too_close_to_tell": 1}}, "rev-vdW-DF2 against r²SCAN+rVV10": {"on_each_member's_sign": {"agree": 2, "disagree": 0}, "on_each_pair's_order": {"agree": 1, "disagree": 0}, "mean_difference": -0.345, "mean_absolute_difference_as_percent_of_the_mean_size": 7.3, "mean_absolute_difference_in_changes_between_members_as_percent_of_their_mean_size": 37.1}, "RPBE against r²SCAN+rVV10": {"on_each_member's_sign": {"agree": 2, "disagree": 0}, "on_each_pair's_order": {"agree": 0, "disagree": 0, "too_close_to_tell": 1}, "mean_difference": -2.31, "mean_absolute_difference_as_percent_of_the_mean_size": 49.1, "mean_absolute_difference_in_changes_between_members_as_percent_of_their_mean_size": 105.7}}}]}